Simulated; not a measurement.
{"formula": "VPd5Au2", "space_group": "Pbam", "property": "Bader charges", "method": {"name": "r²SCAN, with Bader's analysis of the density", "program": "our DFT code", "known_error": "In our tests on over 100 crystals, our DFT code's and VASP's mean charges of an element differed by 0.01 e in the median, and by about 0.3 e at most, in perchlorates, where our DFT code's match a calculation with all the electrons."}, "notes": ["Sites are numbered by element in the order of the structure's list, and are given only where an element's atoms differ by 0.05 e or more.", "A Bader charge is not an oxidation state: in a salt it's usually smaller, and in an alloy it also counts how the atoms share the space.", "Our own script averages the atoms' charges, and gives any maximum of the density on a bond between two like atoms of a non-metal or metalloid to those atoms.", "Electrons between the atoms, as in an electride, count as an atom's unless the density has a maximum there.", "The values leave out spin–orbit coupling.", "The remaining notes are on the crystal's structure and ground state.", "r²SCAN can give a metal moments that are too large, or that the real one lacks, and can choose the wrong order."], "caution": "The crystal's structure or ground state is in some doubt; see the notes after the results.", "structure": {"cell": {"a": 5.576, "b": 11.126, "c": 3.979}, "sites": [["V", "2a", 0, 0, 0], ["Pd", "2c", 0, 0.5, 0], ["Pd", "4g", 0.0084, 0.2439, 0], ["Pd", "4h", 0.2379, 0.8798, 0.5], ["Au", "4h", 0.2408, 0.6261, 0.5]], "relaxed_in": "r²SCAN", "starting_structure": "a calculated one from the Alexandria database"}, "values": {"mean_charges_e": {"V": 1.33, "Pd": -0.13, "Au": -0.35}, "charges_of_unlike_sites_e": {"Pd1": -0.14, "Pd2": -0.09, "Pd3": -0.16}, "mean_basin_volumes_Å3": {"V": 10.2, "Pd": 15.5, "Au": 17.8}}, "ground_state": {"method": "r²SCAN", "program": "our DFT code", "energy_above_hull_meV_per_atom": 7, "magnetic_order": "ferromagnetic"}, "notes_on_the_results": {"notes": ["The remaining notes are on the crystal's structure and ground state.", "Another structure of this formula, one built by analogy with a form of NbPd₅Au₂, in space group I4/mmm, lies 7 meV per atom below the crystal."]}, "run_times": {"this_property": ["Our DFT code, r²SCAN single point with Bader charges (16 atoms, 400 k-points, spin-polarised): 2.4 min on 16 vCPUs (Intel Xeon)."]}}